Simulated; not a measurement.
{"material": "amorphous Al₀.₈Er₀.₂O₁.₅ on Si", "family": "amorphous insulators on silicon, germanium and other cubic channels", "design": {"channel": "Si", "host": "Al", "guest": "Er", "share": 0.2, "nitrogen": 0}, "what": "one periodic stack of amorphous Al₀.₈Er₀.₂O₁.₅ and Si(001), with two interfaces", "formula": "Al40Er10O91Si88", "method": "A stack is periodic, with two abrupt interfaces on Si(001), and has no native oxide, interlayer, hydrogen or fixed charge. The insulator has just enough extra anions to take the electrons of the faces' cut bonds. The insulator was melted and quenched between the faces by the learned potential PET-MAD, with every mass set to 25 u, under restraints that keep the channel whole, its back bonds free of anions, the anions apart and the film unpolarised. Then r²SCAN relaxed it for up to about eight steps at one k-point, with the channel's inner planes held, and lined up the two sides by the potentials at their atoms. The insulator's edges are medians over 6 cells of the glass alone, which PET-MAD quenched and r²SCAN relaxed. They are from PBE0 with 1/ε∞ of exact exchange, in one snapshot of PET-MAD's zero-point and 300 K vibrations. The channel's edges are HSE06's at r²SCAN's lattice, with the valence edge raised as spin–orbit coupling raises r²SCAN's. The code is our DFT code, but for the channel's lattice and spin–orbit shift and the glass's ε∞, which are VASP's.", "check_against_measurements": {"summary": "This method failed its check, against internal photoemission from one group on 12 channels and photoemission from seven groups on silicon. Between channels, a change in the insulator's conduction edge over the channel's valence edge was 0.68 eV off (root mean square), where 0.5 was allowed and predicting no change gives 0.70. A change of insulator was 0.69 eV off for electrons, against 0.64, and 0.87 for holes, against 0.92. Without silica, both were about twice as far off as predicting no change. Against internal photoemission, the conduction edges of insulators other than silica lay 0.5 eV too low on silicon, on average, and 0.5 eV too high on germanium. Barriers for holes were 0.7 eV too high on average, and Al₂O₃'s and HfO₂'s on silicon 0.9 to 2.3 eV too high. Nine of the alloy channels weren't compared, SiGe among them. The channel's gap, which the barrier for electrons subtracts, is unchecked, as are the density, the permittivity and the bonds.", "properties": {}}, "known_limit": "Where our DFT code holds a lanthanide's 4f shell in the core, it uses pslibrary's PAW files with an added f projector. That projector was set by agreement with VASP, so a repeat in VASP isn't wholly independent.", "caveats": ["The potential feels no long-range field, and it sets where the ions near the interface end up, and so the interface's dipole. Melting eight pairs again in r²SCAN moved their mean barriers by up to 0.7 eV, and the standard errors leave that out.", "A stack has a gap if r²SCAN gives it over 0.3 eV at its one k-point. The others are averaged in, and the mean is unsound if they are the majority.", "The learned potential treated Er as Y. DFT has Er with its 4f shell in the core, so the edges leave out any 4f levels.", "By our own rule, a cell is partly crystallised if its cations' strongest Bragg peak is over half a perfect crystal's. Glassy ones have 0.15 to 0.4 of it, and some lie between.", "The hybrid's gaps of these glasses can miss those of real films by about 2 eV either way. Silica's is 9.9 eV against a measured 8.9 (Afanas'ev and Stesmans, 2000)."], "why_null": "On silicon, melts by this potential put the conduction edges of Al₂O₃, AlN and ZrO₂ 0.9 to 1.7 eV below those from internal photoemission, so such melts' barriers are left null where the cations are mostly Al or mostly Zr.", "against_photoemission": "This very pair wasn't compared. In the check's Al₂O₃ on Si, the insulator's conduction edge over the channel's valence edge is 1.37 eV below the median of 4 series of measurements (whose values span 0.6 eV), and the barrier for holes is 1.87 eV above the median of 6 series of measurements (whose values span 1.0 eV). This design may miss by another amount.", "this_stack": {"electron_barrier_ev": null, "hole_barrier_ev": null, "r2scan_gap_at_one_k_point_ev": 1.206}, "mean_of_all_stacks": {"electron_barrier_ev": null, "hole_barrier_ev": null, "percent_with_a_gap": 100.0}, "partly_crystallised": false, "strongest_bragg_peak_of_the_cations": 0.249, "mean_atom_of_the_channel_faces": {"bonds_to_insulator_anions": 2.062, "bonds_to_insulator_cations": 0.062, "bonds_along_the_face": 0.0, "share_with_under_four_bonds": 0.0}, "largest_force_left_ev_angstrom": 0.116, "quench_ps": 13.8, "structure_from_learned_potential": {"lattice_angstrom": [[10.88, 0.0, 0.0], [0.0, 10.88, 0.0], [0.0, 0.0, 30.409]], "sites_fractional": [["Si", 0.9696, 0.9699, 0.4491], ["Si", 0.2729, 0.2677, 0.4408], ["Si", 0.9854, 0.4698, 0.4539], ["Si", 0.2756, 0.7662, 0.4553], ["Si", 0.4852, 0.9705, 0.4464], ["Si", 0.7782, 0.2595, 0.4407], ["Si", 0.4845, 0.4657, 0.4521], ["Si", 0.773, 0.7529, 0.4486], ["Si", 0.1291, 0.3821, 0.4024], ["Si", 0.3828, 0.1194, 0.4018], ["Si", 0.1285, 0.8695, 0.4088], ["Si", 0.3784, 0.6202, 0.4088], ["Si", 0.624, 0.3692, 0.4035], ["Si", 0.8805, 0.1138, 0.3991], ["Si", 0.6288, 0.8626, 0.4036], ["Si", 0.8868, 0.6187, 0.4054], ["Si", 0.0048, 0.2506, 0.3579], ["Si", 0.2464, 0.9982, 0.3598], ["Si", 0.0048, 0.749, 0.36], ["Si", 0.2528, 0.5065, 0.3588], ["Si", 0.5016, 0.2475, 0.3572], ["Si", 0.7449, 0.995, 0.3574], ["Si", 0.499, 0.7433, 0.3595], ["Si", 0.7513, 0.5013, 0.3599], ["Si", 0.125, 0.125, 0.313], ["Si", 0.375, 0.375, 0.313], ["Si", 0.125, 0.625, 0.313], ["Si", 0.375, 0.875, 0.313], ["Si", 0.625, 0.125, 0.313], ["Si", 0.875, 0.375, 0.313], ["Si", 0.625, 0.625, 0.313], ["Si", 0.875, 0.875, 0.313], ["Si", 0.0, 0.0, 0.2683], ["Si", 0.25, 0.25, 0.2683], ["Si", 0.0, 0.5, 0.2683], ["Si", 0.25, 0.75, 0.2683], ["Si", 0.5, 0.0, 0.2683], ["Si", 0.75, 0.25, 0.2683], ["Si", 0.5, 0.5, 0.2683], ["Si", 0.75, 0.75, 0.2683], ["Si", 0.125, 0.375, 0.2236], ["Si", 0.375, 0.125, 0.2236], ["Si", 0.125, 0.875, 0.2236], ["Si", 0.375, 0.625, 0.2236], ["Si", 0.625, 0.375, 0.2236], ["Si", 0.875, 0.125, 0.2236], ["Si", 0.625, 0.875, 0.2236], ["Si", 0.875, 0.625, 0.2236], ["Si", 0.0, 0.25, 0.1789], ["Si", 0.25, 0.0, 0.1789], ["Si", 0.0, 0.75, 0.1789], ["Si", 0.25, 0.5, 0.1789], ["Si", 0.5, 0.25, 0.1789], ["Si", 0.75, 0.0, 0.1789], ["Si", 0.5, 0.75, 0.1789], ["Si", 0.75, 0.5, 0.1789], ["Si", 0.125, 0.125, 0.1342], ["Si", 0.375, 0.375, 0.1342], ["Si", 0.125, 0.625, 0.1342], ["Si", 0.375, 0.875, 0.1342], ["Si", 0.625, 0.125, 0.1342], ["Si", 0.875, 0.375, 0.1342], ["Si", 0.625, 0.625, 0.1342], ["Si", 0.875, 0.875, 0.1342], ["Si", 0.0014, 0.005, 0.0885], ["Si", 0.2418, 0.2565, 0.0892], ["Si", 0.993, 0.5092, 0.0877], ["Si", 0.2456, 0.7544, 0.0903], ["Si", 0.4997, 0.0051, 0.0897], ["Si", 0.7471, 0.2536, 0.0878], ["Si", 0.5026, 0.5023, 0.0904], ["Si", 0.7487, 0.7535, 0.0881], ["Si", 0.1173, 0.3861, 0.043], ["Si", 0.3747, 0.1338, 0.0476], ["Si", 0.1272, 0.8787, 0.0439], ["Si", 0.3863, 0.6424, 0.0493], ["Si", 0.6266, 0.3859, 0.0424], ["Si", 0.8836, 0.1398, 0.0433], ["Si", 0.6347, 0.894, 0.0446], ["Si", 0.8681, 0.6324, 0.0391], ["Si", 0.9648, 0.2957, 0.9951], ["Si", 0.2517, 0.0135, 0.0025], ["Si", 0.9742, 0.787, 0.9987], ["Si", 0.2725, 0.5039, 0.0099], ["Si", 0.4721, 0.2829, 0.0036], ["Si", 0.7765, 0.0043, 0.9986], ["Si", 0.5273, 0.7509, 0.0037], ["Si", 0.7442, 0.5055, 0.9915], ["O", 0.8232, 0.1237, 0.8108], ["O", 0.3703, 0.424, 0.8468], ["Al", 0.9443, 0.4073, 0.5499], ["O", 0.7072, 0.5129, 0.936], ["O", 0.1828, 0.9711, 0.7277], ["O", 0.7638, 0.4105, 0.6958], ["O", 0.9471, 0.8712, 0.7743], ["O", 0.078, 0.6877, 0.7362], ["Al", 0.742, 0.5343, 0.795], ["O", 0.4834, 0.4366, 0.6912], ["O", 0.3652, 0.8676, 0.6645], ["Al", 0.3681, 0.3262, 0.674], ["O", 0.498, 0.3672, 0.776], ["Al", 0.6954, 0.7248, 0.6135], ["O", 0.9826, 0.2447, 0.5388], ["Al", 0.0367, 0.0595, 0.6466], ["Al", 0.1312, 0.6164, 0.9255], ["O", 0.1671, 0.7283, 0.8849], ["Al", 0.7217, 0.4212, 0.8879], ["O", 0.6263, 0.217, 0.7283], ["O", 0.7183, 0.0861, 0.9599], ["O", 0.2081, 0.8731, 0.813], ["O", 0.6382, 0.4986, 0.8422], ["Al", 0.8212, 0.9786, 0.7847], ["O", 0.2376, 0.2487, 0.5627], ["O", 0.6235, 0.6407, 0.988], ["Al", 0.593, 0.6501, 0.9276], ["Al", 0.8227, 0.9632, 0.5967], ["Al", 0.0473, 0.8459, 0.9008], ["O", 0.4944, 0.796, 0.7449], ["Al", 0.1025, 0.9233, 0.7745], ["O", 0.1431, 0.1059, 0.9868], ["Al", 0.1343, 0.1691, 0.5264], ["Al", 0.8458, 0.902, 0.6921], ["O", 0.1869, 0.199, 0.475], ["O", 0.3885, 0.2358, 0.6257], ["O", 0.8716, 0.4178, 0.8719], ["Er", 0.3218, 0.3902, 0.9158], ["O", 0.6577, 0.2058, 0.6403], ["Al", 0.2921, 0.118, 0.5943], ["Al", 0.674, 0.5647, 0.5276], ["O", 0.6168, 0.6458, 0.573], ["O", 0.7728, 0.9984, 0.6506], ["O", 0.7536, 0.1921, 0.49], ["O", 0.26, 0.4756, 0.7599], ["O", 0.3638, 0.3897, 0.9915], ["O", 0.1041, 0.9969, 0.9019], ["O", 0.1512, 0.7825, 0.5929], ["O", 0.2194, 0.3835, 0.6683], ["Al", 0.5298, 0.1758, 0.6075], ["O", 0.7158, 0.8945, 0.816], ["O", 0.3802, 0.8729, 0.4622], ["O", 0.5012, 0.7894, 0.9511], ["O", 0.9963, 0.9238, 0.6748], ["O", 0.5444, 0.0216, 0.6979], ["O", 0.6482, 0.7327, 0.8816], ["O", 0.7844, 0.4541, 0.5501], ["Al", 0.0042, 0.356, 0.8919], ["O", 0.3306, 0.9599, 0.962], ["O", 0.9785, 0.0143, 0.5926], ["O", 0.4042, 0.671, 0.8221], ["O", 0.5417, 0.4914, 0.5016], ["Al", 0.8941, 0.3952, 0.7363], ["Al", 0.6113, 0.1547, 0.9244], ["O", 0.8217, 0.6724, 0.8108], ["O", 0.7605, 0.0572, 0.5542], ["O", 0.9667, 0.4031, 0.6084], ["O", 0.2313, 0.7168, 0.5026], ["Al", 0.756, 0.5929, 0.7054], ["O", 0.1895, 0.0254, 0.6294], ["O", 0.0177, 0.4861, 0.5059], ["O", 0.9876, 0.2837, 0.7622], ["O", 0.7827, 0.0126, 0.7295], ["Er", 0.5215, 0.8826, 0.8144], ["Al", 0.923, 0.7088, 0.7596], ["Al", 0.4411, 0.9223, 0.9226], ["Er", 0.4246, 0.5988, 0.7433], ["O", 0.8584, 0.3969, 0.9841], ["O", 0.9924, 0.0419, 0.4966], ["Al", 0.4855, 0.1315, 0.7367], ["Er", 0.4564, 0.5953, 0.6201], ["O", 0.7541, 0.3734, 0.7782], ["Er", 0.6453, 0.2299, 0.8123], ["O", 0.5744, 0.8115, 0.6422], ["O", 0.6599, 0.2686, 0.8849], ["O", 0.8759, 0.3647, 0.4552], ["O", 0.5034, 0.2474, 0.953], ["Al", 0.0625, 0.362, 0.6532], ["O", 0.3794, 0.8792, 0.8709], ["O", 0.4453, 0.0335, 0.5964], ["O", 0.045, 0.233, 0.8578], ["O", 0.072, 0.0736, 0.7946], ["O", 0.5332, 0.4262, 0.5995], ["O", 0.9096, 0.8326, 0.8766], ["O", 0.7236, 0.6718, 0.4889], ["Al", 0.4794, 0.5457, 0.8519], ["O", 0.8664, 0.8661, 0.4637], ["O", 0.3095, 0.5468, 0.5737], ["O", 0.4692, 0.5561, 0.9089], ["Al", 0.88, 0.1303, 0.5228], ["Er", 0.2242, 0.0894, 0.8466], ["O", 0.8764, 0.8956, 0.9827], ["Al", 0.6147, 0.3865, 0.7306], ["O", 0.0228, 0.4515, 0.7006], ["Al", 0.5023, 0.8678, 0.6944], ["O", 0.5506, 0.0231, 0.4898], ["O", 0.7046, 0.6, 0.6507], ["Al", 0.6336, 0.119, 0.5212], ["O", 0.0357, 0.2041, 0.6694], ["Al", 0.1225, 0.9347, 0.5816], ["Al", 0.1577, 0.5414, 0.7185], ["O", 0.1171, 0.4683, 0.903], ["Al", 0.9685, 0.1942, 0.8096], ["O", 0.0067, 0.2588, 0.9429], ["Al", 0.2833, 0.7685, 0.8469], ["O", 0.8679, 0.5536, 0.7494], ["O", 0.0361, 0.7383, 0.9505], ["O", 0.3592, 0.2072, 0.7144], ["O", 0.6341, 0.5622, 0.7462], ["O", 0.8169, 0.7508, 0.7118], ["Al", 0.6877, 0.1029, 0.6873], ["O", 0.5484, 0.2195, 0.5522], ["O", 0.5358, 0.0338, 0.8995], ["Er", 0.3958, 0.3757, 0.5492], ["O", 0.5051, 0.0757, 0.7908], ["Er", 0.1616, 0.1791, 0.7348], ["Er", 0.1787, 0.816, 0.6797], ["Al", 0.2599, 0.6984, 0.5588], ["Al", 0.1179, 0.1366, 0.932], ["O", 0.8171, 0.8081, 0.5966], ["O", 0.3946, 0.7673, 0.5792], ["Al", 0.4407, 0.8811, 0.6131], ["O", 0.2416, 0.5698, 0.9629], ["O", 0.2805, 0.6333, 0.6919], ["O", 0.3742, 0.3622, 0.4682], ["O", 0.2472, 0.2059, 0.9064], ["Er", 0.7236, 0.4057, 0.621], ["Al", 0.7795, 0.7786, 0.8525], ["O", 0.2051, 0.0301, 0.5475], ["O", 0.2664, 0.2257, 0.7967], ["Al", 0.3405, 0.3658, 0.7934]]}, "structure_after_r2scan": {"lattice_angstrom": [[10.88, 0.0, 0.0], [0.0, 10.88, 0.0], [0.0, 0.0, 30.409]], "sites_fractional": [["Si", 0.9629, 0.9668, 0.4483], ["Si", 0.2671, 0.263, 0.4399], ["Si", 0.9796, 0.4668, 0.4536], ["Si", 0.2715, 0.7645, 0.4533], ["Si", 0.4805, 0.9683, 0.4454], ["Si", 0.7722, 0.2574, 0.4398], ["Si", 0.4779, 0.4609, 0.4516], ["Si", 0.7675, 0.748, 0.4492], ["Si", 0.1254, 0.3804, 0.4025], ["Si", 0.3796, 0.1171, 0.4012], ["Si", 0.1241, 0.8688, 0.4084], ["Si", 0.3754, 0.6176, 0.4083], ["Si", 0.6193, 0.3675, 0.4031], ["Si", 0.8764, 0.112, 0.3988], ["Si", 0.6257, 0.8601, 0.4041], ["Si", 0.8833, 0.6166, 0.4058], ["Si", 0.0023, 0.2488, 0.3578], ["Si", 0.244, 0.9963, 0.3592], ["Si", 0.0015, 0.747, 0.3597], ["Si", 0.2502, 0.5038, 0.3584], ["Si", 0.4987, 0.2453, 0.3566], ["Si", 0.7423, 0.9922, 0.3572], ["Si", 0.4973, 0.7419, 0.3591], ["Si", 0.7495, 0.4995, 0.3596], ["Si", 0.125, 0.125, 0.313], ["Si", 0.375, 0.375, 0.313], ["Si", 0.125, 0.625, 0.313], ["Si", 0.375, 0.875, 0.313], ["Si", 0.625, 0.125, 0.313], ["Si", 0.875, 0.375, 0.313], ["Si", 0.625, 0.625, 0.313], ["Si", 0.875, 0.875, 0.313], ["Si", 0.0, 0.0, 0.2683], ["Si", 0.25, 0.25, 0.2683], ["Si", 0.0, 0.5, 0.2683], ["Si", 0.25, 0.75, 0.2683], ["Si", 0.5, 0.0, 0.2683], ["Si", 0.75, 0.25, 0.2683], ["Si", 0.5, 0.5, 0.2683], ["Si", 0.75, 0.75, 0.2683], ["Si", 0.125, 0.375, 0.2236], ["Si", 0.375, 0.125, 0.2236], ["Si", 0.125, 0.875, 0.2236], ["Si", 0.375, 0.625, 0.2236], ["Si", 0.625, 0.375, 0.2236], ["Si", 0.875, 0.125, 0.2236], ["Si", 0.625, 0.875, 0.2236], ["Si", 0.875, 0.625, 0.2236], ["Si", 0.0, 0.25, 0.1789], ["Si", 0.25, 0.0, 0.1789], ["Si", 0.0, 0.75, 0.1789], ["Si", 0.25, 0.5, 0.1789], ["Si", 0.5, 0.25, 0.1789], ["Si", 0.75, 0.0, 0.1789], ["Si", 0.5, 0.75, 0.1789], ["Si", 0.75, 0.5, 0.1789], ["Si", 0.125, 0.125, 0.1342], ["Si", 0.375, 0.375, 0.1342], ["Si", 0.125, 0.625, 0.1342], ["Si", 0.375, 0.875, 0.1342], ["Si", 0.625, 0.125, 0.1342], ["Si", 0.875, 0.375, 0.1342], ["Si", 0.625, 0.625, 0.1342], ["Si", 0.875, 0.875, 0.1342], ["Si", 0.0026, 0.003, 0.088], ["Si", 0.2436, 0.2533, 0.0889], ["Si", 0.994, 0.507, 0.0873], ["Si", 0.247, 0.7515, 0.0901], ["Si", 0.5014, 0.0029, 0.0896], ["Si", 0.7479, 0.2515, 0.0875], ["Si", 0.503, 0.5006, 0.0901], ["Si", 0.749, 0.7518, 0.0879], ["Si", 0.1172, 0.3811, 0.0425], ["Si", 0.3755, 0.1289, 0.0469], ["Si", 0.1269, 0.8728, 0.0431], ["Si", 0.384, 0.6365, 0.048], ["Si", 0.6239, 0.3804, 0.0419], ["Si", 0.8821, 0.1351, 0.0424], ["Si", 0.6335, 0.8897, 0.0435], ["Si", 0.8656, 0.6271, 0.0386], ["Si", 0.9642, 0.2906, 0.9948], ["Si", 0.2534, 0.0063, 0.0022], ["Si", 0.9724, 0.7806, 0.9984], ["Si", 0.2721, 0.4962, 0.0082], ["Si", 0.471, 0.2764, 0.002], ["Si", 0.7764, 0.9983, 0.9973], ["Si", 0.5279, 0.7427, 0.0032], ["Si", 0.7417, 0.4966, 0.991], ["O", 0.8101, 0.1115, 0.8092], ["O", 0.362, 0.4133, 0.8458], ["Al", 0.9341, 0.4044, 0.5506], ["O", 0.6996, 0.4971, 0.9359], ["O", 0.171, 0.9615, 0.7276], ["O", 0.7533, 0.401, 0.6938], ["O", 0.9395, 0.8585, 0.7728], ["O", 0.0745, 0.6751, 0.7317], ["Al", 0.7356, 0.5232, 0.794], ["O", 0.4772, 0.4267, 0.6919], ["O", 0.3492, 0.8681, 0.665], ["Al", 0.3599, 0.3203, 0.6736], ["O", 0.4918, 0.3515, 0.7761], ["Al", 0.6739, 0.7152, 0.6133], ["O", 0.9723, 0.2416, 0.5382], ["Al", 0.0286, 0.0503, 0.645], ["Al", 0.1239, 0.6077, 0.9242], ["O", 0.1607, 0.7186, 0.8834], ["Al", 0.7142, 0.4089, 0.8868], ["O", 0.6175, 0.2077, 0.7273], ["O", 0.7194, 0.0754, 0.957], ["O", 0.2023, 0.8679, 0.8132], ["O", 0.6308, 0.487, 0.841], ["Al", 0.8108, 0.9649, 0.7839], ["O", 0.23, 0.2402, 0.561], ["O", 0.6238, 0.6325, 0.987], ["Al", 0.5882, 0.6373, 0.927], ["Al", 0.8071, 0.9568, 0.5955], ["Al", 0.0419, 0.838, 0.8996], ["O", 0.4813, 0.7901, 0.7452], ["Al", 0.0934, 0.9131, 0.7749], ["O", 0.1444, 0.1002, 0.9874], ["Al", 0.1227, 0.1629, 0.5246], ["Al", 0.8354, 0.893, 0.6907], ["O", 0.1797, 0.1959, 0.4741], ["O", 0.3712, 0.2206, 0.6271], ["O", 0.8643, 0.4058, 0.871], ["Er", 0.3107, 0.3866, 0.9142], ["O", 0.6418, 0.1991, 0.6396], ["Al", 0.2791, 0.1072, 0.5923], ["Al", 0.6625, 0.5599, 0.5281], ["O", 0.5954, 0.632, 0.5738], ["O", 0.7619, 0.9922, 0.6499], ["O", 0.7441, 0.1912, 0.4893], ["O", 0.2597, 0.4676, 0.7571], ["O", 0.3622, 0.3821, 0.9886], ["O", 0.0979, 0.9898, 0.9022], ["O", 0.1308, 0.7717, 0.5888], ["O", 0.2181, 0.3974, 0.6663], ["Al", 0.5136, 0.1674, 0.6073], ["O", 0.7057, 0.8795, 0.8147], ["O", 0.3753, 0.8712, 0.4617], ["O", 0.4974, 0.7788, 0.9508], ["O", 0.9863, 0.9161, 0.6737], ["O", 0.531, 0.0154, 0.6972], ["O", 0.6503, 0.7168, 0.8822], ["O", 0.7711, 0.4489, 0.5528], ["Al", 0.9981, 0.3453, 0.8908], ["O", 0.3281, 0.955, 0.9601], ["O", 0.9642, 0.0056, 0.5917], ["O", 0.3961, 0.657, 0.8196], ["O", 0.5331, 0.4846, 0.5015], ["Al", 0.8867, 0.3845, 0.7334], ["Al", 0.6084, 0.1424, 0.9225], ["O", 0.818, 0.6594, 0.8092], ["O", 0.749, 0.0555, 0.5536], ["O", 0.9692, 0.4001, 0.6072], ["O", 0.2244, 0.7138, 0.5001], ["Al", 0.7471, 0.5831, 0.7042], ["O", 0.1777, 0.0097, 0.6265], ["O", 0.0058, 0.484, 0.5061], ["O", 0.9759, 0.2686, 0.7592], ["O", 0.7715, 0.0003, 0.7288], ["Er", 0.5122, 0.8786, 0.8128], ["Al", 0.9193, 0.6961, 0.7567], ["Al", 0.4379, 0.9105, 0.9212], ["Er", 0.4195, 0.5927, 0.7427], ["O", 0.8593, 0.3923, 0.9829], ["O", 0.9836, 0.0411, 0.4958], ["Al", 0.4743, 0.1267, 0.7362], ["Er", 0.4256, 0.5874, 0.6208], ["O", 0.7462, 0.3628, 0.7768], ["Er", 0.636, 0.2203, 0.8108], ["O", 0.555, 0.8008, 0.6428], ["O", 0.6536, 0.2561, 0.8822], ["O", 0.8698, 0.3624, 0.4543], ["O", 0.5047, 0.2357, 0.9523], ["Al", 0.0612, 0.3557, 0.6513], ["O", 0.3821, 0.8588, 0.8699], ["O", 0.4329, 0.024, 0.5941], ["O", 0.0349, 0.224, 0.855], ["O", 0.0587, 0.0638, 0.7936], ["O", 0.5048, 0.4179, 0.6019], ["O", 0.9075, 0.8241, 0.873], ["O", 0.7177, 0.6681, 0.4902], ["Al", 0.4721, 0.5344, 0.8506], ["O", 0.861, 0.8626, 0.4638], ["O", 0.2929, 0.5383, 0.5711], ["O", 0.4629, 0.5452, 0.9076], ["Al", 0.8694, 0.1278, 0.5223], ["Er", 0.2022, 0.0909, 0.8457], ["O", 0.8769, 0.8899, 0.9814], ["Al", 0.6069, 0.3767, 0.7303], ["O", 0.0189, 0.4375, 0.6996], ["Al", 0.4863, 0.8621, 0.6946], ["O", 0.5424, 0.0242, 0.4888], ["O", 0.692, 0.5914, 0.6502], ["Al", 0.6233, 0.1196, 0.521], ["O", 0.0442, 0.1957, 0.6674], ["Al", 0.1071, 0.9249, 0.5787], ["Al", 0.1612, 0.5256, 0.7127], ["O", 0.1104, 0.4593, 0.9012], ["Al", 0.9533, 0.185, 0.8077], ["O", 0.0041, 0.25, 0.9424], ["Al", 0.2778, 0.7582, 0.8456], ["O", 0.861, 0.5423, 0.7469], ["O", 0.0304, 0.7302, 0.9494], ["O", 0.3454, 0.203, 0.7146], ["O", 0.626, 0.553, 0.7459], ["O", 0.8107, 0.7404, 0.7098], ["Al", 0.6755, 0.0944, 0.6866], ["O", 0.5355, 0.2173, 0.5526], ["O", 0.5323, 0.0217, 0.8976], ["Er", 0.3828, 0.3708, 0.5479], ["O", 0.4981, 0.0682, 0.7899], ["Er", 0.1504, 0.1651, 0.7352], ["Er", 0.1674, 0.8094, 0.6798], ["Al", 0.2431, 0.6902, 0.5565], ["Al", 0.1164, 0.1276, 0.9332], ["O", 0.7915, 0.8024, 0.5949], ["O", 0.3739, 0.7571, 0.5813], ["Al", 0.4235, 0.8736, 0.6134], ["O", 0.2356, 0.558, 0.9608], ["O", 0.2849, 0.6293, 0.6889], ["O", 0.3672, 0.358, 0.4677], ["O", 0.2371, 0.2027, 0.9046], ["Er", 0.6947, 0.4022, 0.6209], ["Al", 0.7753, 0.7657, 0.8512], ["O", 0.1909, 0.0227, 0.5455], ["O", 0.2531, 0.2182, 0.7954], ["Al", 0.3332, 0.3561, 0.7919]]}, "definitions": "The barrier for holes is the channel's valence edge less the insulator's, and that for electrons is the insulator's conduction edge less the channel's. By our own rule, the glass's valence edge passes over one filled level for every 20 anions, which in oxides usually puts it 0.2 to 0.7 eV under the highest, and with nitrogen can put it further. Its conduction edge passes over up to as many empty levels that are spread over fewer than ten atoms.", "run_times": ["r²SCAN and HSE06 on the channel's crystal in our DFT code (8 atoms): 26 s on 16 vCPUs (Intel Xeon).", "melt, quench and vibrations of the glass with PET-MAD, 6 runs (115 atoms): 2,138 to 3,420 s each on 4 vCPUs (AMD EPYC).", "r²SCAN relaxation of the glass in our DFT code, 6 runs (115 atoms): 118 to 234 s each on 16 vCPUs (AMD EPYC, Intel Xeon).", "levels of the glass in our DFT code, once with HSE06 and twice with dielectric-dependent PBE0, 6 runs (115 atoms): 159 to 412 s each on 16 vCPUs (AMD EPYC, Intel Xeon).", "melt and quench of the insulator on the channel with PET-MAD, 10 runs (229 atoms): 986 to 1,434 s each on 16 vCPUs (AMD EPYC).", "r²SCAN relaxation of the stack in our DFT code, 10 runs (229 atoms): 98 to 187 s each on 16 vCPUs (AMD EPYC, Intel Xeon)."]}